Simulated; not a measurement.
{"property": "core-level binding energies and their shifts (XPS)", "surface": "amorphous HfO₂ with 6.7 OH per nm²", "species": "SOCl2 (thionyl chloride), adsorbed whole. Its O is bonded to 1 Hf of the surface. It accepts 1 hydrogen bond.", "structure_from": "r²SCAN+rVV10 in our DFT code relaxed it, after a search with a learned potential. It's the lowest structure found in which the adsorbate stays whole, but the search also met a lower product of a reaction. In that functional it lies at -0.93 eV from the clean slab and the free adsorbate.", "series": ["Core levels after adsorption of chlorinating gases on amorphous HfO₂ with 6.7 OH per nm², changing the gas", "Core levels after adsorption of compounds of S on amorphous HfO₂ with 6.7 OH per nm², changing the ligands"], "slab": "The slab was cut from a glass that the learned potential PET-MAD-S 1.6 quenched from the melt, and that r²SCAN+rVV10 relaxed to zero stress. Its lower part is held, and carries three split water molecules. That potential placed the water, and annealed the slab, and r²SCAN+rVV10 then chose among several forms. Here its cell has 64 O, 28 Hf, 14 H, S and 2 Cl in all, on 1.19 nm², which makes 0.84 of the added species per nm². This is one patch of 1.2 nm² of one glass, whose sites differ from each other and from other patches'.", "definition": "A binding energy is the energy that takes one electron out of that atom's core shell, with the other electrons relaxed and the nuclei held, as in the main line of an X-ray photoelectron spectrum (XPS). It counts from the clean face's vacuum level, with the substrate's own lines held where they are on the clean face, as spectra are aligned in practice. A measured spectrum counts from the sample's Fermi level, and so lies several eV lower, so it's the distances between the lines here, the substrate's included, that compare with one. A shift is this line less the other, so that a positive one is a higher binding energy. Its initial-state part is the change in the depth of the shell's Kohn–Sham level without a hole, and its final-state part is the rest, which is negative where the hole is better screened. Satellites, multiplets and vibrations are left out.", "method": "Plane-wave PAW DFT in VASP 6.6.1, in r²SCAN, HSE06 and PBEsol, all on that one structure, with a cutoff of 450 eV, real-space projectors, Gaussian smearing of 0.05 eV, the Γ point, and the Coulomb kernel cut off across the vacuum. The PAW files are O, Hf_sv_GW, H, S_GW and Cl_GW. Each energy is the difference of two self-consistent total energies, with and without the hole (ΔSCF). The hole is spherical and has no spin, and the rest of the core is frozen. The runs have no spin. The electron leaves the slab. Our own classical correction turns the thin slab, with a hole in every cell, into a thick solid with one hole. It treats the hole as a charge in a layered dielectric (after Komsa and Pasquarello, Phys. Rev. Lett. 110, 095505, 2013), whose permittivity is the slab's own answer to a field in r²SCAN. With a hole the bands' fillings are held, with few or no empty bands, so VASP's warnings of too few bands and of their order are expected. The energy is minimised until a step gains under 3 meV, or for at most 16 steps (twice, if those still gain over 30), in PBEsol from the ground state's orbitals, and then in each other functional from the last one's. That aims at the state which grows out of the ground state, though where the hole pulls an empty level down, electrons can drift into it. Charges are Bader's, from critic2, and count the hole's own. They're only a rough guide to a shift, since a hole makes its atom's basin swell, and the border between two atoms of one element moves easily. So a species' gain of Bader electrons overstates what the hole draws from the slab, most of all where its atom is bonded to the surface. A bond here is a distance within about 0.4 Å of the sum of two covalent radii.", "scale": "The calculation gives only differences, so each functional is made to match one measured line of each element, which no shift depends on: O 1s at 539.9 eV in H2O gas (as given by Ozaki et al., 2016); Cl 2p3/2 at 207.39 eV in HCl gas (as given by Beach, 1985); S 2p3/2 at 170.2 eV in H2S gas (as given by Jolly, 1980); Hf 4f7/2 at 14.2 eV from the Fermi level in hafnium (as given by the X-Ray Data Booklet), with HSE06 made to match r²SCAN on HfCl4 gas instead. ", "known_errors": "Our lab check was on OH, water and small molecules on oxides, half of them on TiO₂. r²SCAN missed 14 measured shifts between two lines of one element in one sample by 0.30 eV on average, or 11% of their mean size (HSE06 by 0.31 eV and PBEsol by 0.29 eV), and by 1.1 at most, and had the right sign in 14 of the 14 of 0.2 eV or more. It missed 4 distances between lines of unlike elements by 0.34 eV on average, or 0.16% (HSE06 by 0.26 eV and PBEsol by 0.53 eV), and by 0.5 at most. That met our own marks. It had no case like this one, with such a species on this sort of substrate, so these values' errors may be larger. A transition metal's own line in a compound is less sure: r²SCAN missed 6 measured shifts of Ti, Cr, Fe and Co between gases by 0.45 eV on average, or 18% (HSE06 by 0.30 eV). The scale of Hf is set in a metallic crystal, and carries over to other materials less well. On such scales r²SCAN's binding energies of gases were off from measurements by -0.1 to +0.1 eV for Sn, -1.2 to -0.3 eV for Ti, -1.1 to -0.3 eV for Cr, +0.3 to +0.4 eV for Fe and +0.2 to +0.9 eV for Co (at most 0.3%), and no other element was tested. A distance between such a line and another element's has that error too, and shifts between like compounds should be surer. On the molecules by which we chose the PAW files, r²SCAN's shifts differed on average from those of all-electron PySCF, whose whole core relaxes, by 0.03 eV for O (2%; 8 molecules; 0.05 eV in the final-state part alone), 0.09 eV for Cl (3%; 7 molecules; 0.03 eV in the final-state part alone), 0.29 eV for S (6%; 6 molecules; 0.05 eV in the final-state part alone) and 0.04 eV for Hf (2%; 3 molecules; 0.25 eV in the final-state part alone). In tests on a few insulators and semiconductors, a line moved by 0.03 eV on average and 0.16 at most with the holes twice as far apart, at the same coverage (21 holes, in PBEsol); by 0.03 eV on average and 0.10 at most with a thicker slab (9 holes, in PBEsol); by 0.01 eV on average and 0.08 at most with a finer k-mesh (15 holes, in PBEsol); by 0.03 eV on average and 0.13 at most with a cutoff of 600 eV and exact projectors (9 holes, in r²SCAN). Between our thin slabs of one compound, the distance of the substrate's own lines from each other varies by up to about 0.4 eV (0.7 in SrTiO₃). No shift of a surface species from a free molecule was checked against measurements, and such a one also has the error of the face's vacuum level. The lines are for this coverage, and include the field of the species in the other cells. In three PBEsol tests outside metals, a quarter of the coverage moved a line by 0.14 to 0.37 eV, or 14 to 27% of the species' change to the vacuum level. A line also depends on its structure: bonds 0.02 Å shorter moved one molecule's Hf 4f by 0.22 eV.", "substrate": {"about": "Its own lines are of a hole on one atom near the clean slab's middle, which is only 6 Å under its outermost atoms, moved by their initial-state shifts to the mean of that element's atoms there.", "binding_energy_eV": {"Hf 4f7/2": {"r²SCAN": 20.53, "HSE06": 20.5, "PBEsol": 20.19}, "O 1s": {"r²SCAN": 534.35, "HSE06": 534.35, "PBEsol": 534.51}}, "standard_deviation_of_those_atoms'_levels_in_r²SCAN_eV": {"Hf": 0.2, "O": 0.3}, "electronic_permittivity_in_the_slab's_middle_in_r²SCAN": 4.4, "change_of_the_vacuum_level_from_the_clean_face's_in_r²SCAN_eV": 0.23}, "lines": [{"line": "O 1s", "atom": "O1", "which_is": "O in SOCl2, bonded to S, and to Hf of the surface", "atoms_like_it_with_itself": 1, "bond_lengths_ang": {"S": [1.45], "surface Hf": [2.62]}, "height_over_the_clean_face's_outermost_heavy_atom_ang": -0.9, "binding_energy_eV": {"r²SCAN": 537.51, "HSE06": 537.56, "PBEsol": 537.42}, "shifts": [{"from": "the substrate's own line", "eV": {"r²SCAN": 3.16, "HSE06": 3.21, "PBEsol": 2.91}, "initial-state_part_in_r²SCAN_eV": 2.81, "final-state_part_in_r²SCAN_eV": 0.35}, {"from": "free SOCl2's O bonded to S", "eV": {"r²SCAN": -1.63, "HSE06": -1.51, "PBEsol": -1.77}, "initial-state_part_in_r²SCAN_eV": -0.04, "final-state_part_in_r²SCAN_eV": -1.59}], "in_r²SCAN": {"bader_charge_without_and_with_the_hole_e": [-1.22, -0.74], "species'_gain_of_bader_electrons_with_the_hole": 0.29, "correction_for_the_hole's_images_already_included_eV": 2.67}}, {"line": "Cl 2p3/2", "atom": "Cl2", "which_is": "Cl in SOCl2, bonded to S", "atoms_like_it_with_itself": 2, "bond_lengths_ang": {"S": [2.16]}, "hydrogen_bonds": ["accepted from O, 2.39 Å from the H"], "height_over_the_clean_face's_outermost_heavy_atom_ang": 0.9, "doubt": "Its energy was slow to settle, probably as electrons drifted into a level that the hole pulls down. So every functional's value may include some or all of that transfer, and a measured line may be split, or lie higher. ", "binding_energy_eV": {"r²SCAN": 204.46, "HSE06": 204.63, "PBEsol": 204.38}, "shifts": [{"from": "free SOCl2's Cl bonded to S", "eV": {"r²SCAN": -1.96, "HSE06": -1.82, "PBEsol": -2.04}, "initial-state_part_in_r²SCAN_eV": -0.31, "final-state_part_in_r²SCAN_eV": -1.65}], "in_r²SCAN": {"bader_charge_without_and_with_the_hole_e": [-0.32, 0.18], "species'_gain_of_bader_electrons_with_the_hole": 0.33, "range_of_the_like_atoms'_initial-state_shifts_from_this_one_eV": [0.0, 0.17], "correction_for_the_hole's_images_already_included_eV": 2.77}}, {"line": "S 2p3/2", "atom": "S3", "which_is": "S in SOCl2, bonded to O and 2 Cl", "atoms_like_it_with_itself": 1, "bond_lengths_ang": {"O": [1.45], "Cl": [2.11, 2.16]}, "height_over_the_clean_face's_outermost_heavy_atom_ang": -1.1, "rerun": "So r²SCAN and HSE06 were run again from r²SCAN's own ground state, which stops sooner, with less of that transfer, and those are the values here. Where a transfer is real, the first value may be the better one. PBEsol's correction for the images takes the new dipole too. At first r²SCAN gave 172.17 eV.", "doubt": "Its energy was slow to settle, probably as electrons drifted into a level that the hole pulls down. So every functional's value may include some or all of that transfer, and a measured line may be split, or lie higher. ", "binding_energy_eV": {"r²SCAN": 172.37, "HSE06": 172.82, "PBEsol": 172.0}, "shifts": [{"from": "free SOCl2's S bonded to O and 2 Cl", "eV": {"r²SCAN": -2.02, "HSE06": -1.76, "PBEsol": -2.16}, "initial-state_part_in_r²SCAN_eV": -0.05, "final-state_part_in_r²SCAN_eV": -1.97}], "in_r²SCAN": {"bader_charge_without_and_with_the_hole_e": [1.74, 1.33], "species'_gain_of_bader_electrons_with_the_hole": 0.5, "correction_for_the_hole's_images_already_included_eV": 2.6}}, {"line": "Hf 4f7/2", "atom": "Hf4", "which_is": "surface Hf bonded to 6 O, and to O of the species", "atoms_like_it_with_itself": 1, "bond_lengths_ang": {"O": [2.0, 2.05, 2.06, 2.14, 2.2, 2.34], "species O": [2.62]}, "height_over_the_clean_face's_outermost_heavy_atom_ang": -3.1, "binding_energy_eV": {"r²SCAN": 20.94, "HSE06": 20.93, "PBEsol": 20.57}, "shifts": [{"from": "the substrate's own line", "eV": {"r²SCAN": 0.41, "HSE06": 0.43, "PBEsol": 0.38}, "initial-state_part_in_r²SCAN_eV": 0.27, "final-state_part_in_r²SCAN_eV": 0.14}], "in_r²SCAN": {"bader_charge_without_and_with_the_hole_e": [2.64, 2.79], "correction_for_the_hole's_images_already_included_eV": 2.45}}], "agreement_of_the_functionals": {"shifts_whose_sign_they_agree_on": 5, "shifts_whose_sign_they_disagree_on": 0, "their_mean_span": "0.24 eV, or 13% of the shifts' mean size"}, "clean_face's_top_atoms'_binding_energies_in_r²SCAN_eV": ["O bonded to H and 2 Hf, 2.6 Å deep: 535.39", "O bonded to H and 2 Hf, 1.3 Å deep: 536.52", "Hf bonded to 6 O, 3.3 Å deep: 20.79", "O bonded to H and Hf, 1.5 Å deep: 535.20", "Hf bonded to 7 O, 3.3 Å deep: 20.74", "O bonded to 3 Hf, 3.4 Å deep: 534.43", "O bonded to 4 Hf, 3.5 Å deep: 533.94", "O bonded to 4 Hf, 3.2 Å deep: 534.44"], "structure": {"about": "In Å, with z along the outward normal. The atoms with lines are numbered, and the rest of the species and the slab's nearest atoms follow.", "cell_ang": [[11.045, 0.0, 0.0], [-0.301, 10.819, 0.0], [0.0, 0.0, 24.0]], "atoms": ["O1 0.00 0.00 0.00", "Cl2 -0.68 -2.03 1.86", "S3 -0.26 -1.42 -0.16", "Hf4 -0.75 1.31 -2.14", "Cl 1.59 -2.43 -0.23", "O -1.67 2.37 -0.71", "O -1.39 1.46 -4.08", "O 1.30 1.43 -2.00", "O -2.28 -0.12 -1.72", "O -0.21 3.36 -2.73", "O 0.13 -0.78 -2.70", "H -2.80 -2.61 0.91", "H -2.36 -0.54 -2.65", "H -2.19 1.86 -0.07", "H -2.62 -0.22 1.51", "O -3.17 -2.60 0.02", "H 4.53 -1.27 0.04", "O 3.64 -0.35 -1.79", "Hf -0.78 3.28 -4.82", "Hf 2.07 -0.26 -3.00", "O -1.58 -3.52 -2.45", "O 2.82 -2.26 -3.38", "Hf 2.00 3.19 -2.84", "O -3.28 0.12 0.91", "O -2.37 -1.16 -3.96", "O 0.70 -3.69 -3.34"]}, "run_times": ["the ground state of a slab in VASP, in PBEsol and then r²SCAN and then HSE06, with its answer to a field (109 atoms): 2,200 s on 16 vCPUs (AMD EPYC).", "a core hole of a slab in VASP, in PBEsol and then r²SCAN and then HSE06, 4 runs (109 atoms): 1,606 to 1,993 s each on 16 vCPUs (AMD EPYC, Intel Xeon).", "a core hole of a slab in VASP, in r²SCAN and then HSE06 (109 atoms): 1,713 s on 16 vCPUs (AMD EPYC)."]}